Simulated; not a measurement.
{"formula": "Sn2P2Se6", "space_group": "P2_1/c", "property": "point defect", "of": {"defect": "O on Se's site", "site": ["Se", "4e", 0.1048, 0.1881, 0.9412]}, "method": {"name": "HSE06 supercell at one k-point, with the atoms held where r²SCAN+rVV10 left them after a search in PBEsol, and corrected for its size", "program": "VASP 6.6.1, with our DFT code for the band gap and the permittivities, and pydefect 0.10.1 for the correction"}, "notes": ["Charges from +2 to −2 were calculated, in a supercell of 60 atoms whose images lie 10.3 Å apart. There, at one mean-value k-point, away from Γ, VASP relaxed 19 defect structures with PBEsol, and then, with r²SCAN+rVV10, the best at each charge that the defect held. A relaxation stops, often at its first step in the second functional, once it is predicted to gain under 4 meV more in the first or 8 meV in the second, and that gain is counted. One that runs out of steps may have up to 50 meV left. The size correction (after Kumagai and Oba) uses a static permittivity of 29 to 60 by axis. Of three sites it is on the one that is lowest at a charge of 0, by 0.17 and 0.38 eV in PBEsol. Its other charges were started only there, and on another site its levels may differ.", "An electron that might trap itself beside it wasn't sought. Only the nearest neighbours are listed, so longer bonds may be left out.", "The remaining notes are on the crystal's structure and ground state.", "The gap in r²SCAN+rVV10 is typically 20 to 30% too narrow, by our tests."], "caution": "Some of these results are doubtful; see the notes after them.", "values": {"host_band_gap_eV": 1.71, "stable_charges": [0, -2], "transition_levels": [{"charges": "0/-2", "above_valence_band_eV": 1.55, "below_conduction_band_eV": 0.16}]}, "structure": {"cell": {"a": 6.852, "b": 7.673, "c": 11.909, "beta": 124.36}, "sites": [["Sn", "4e", 0.2482, 0.128, 0.2891], ["P", "4e", 0.1224, 0.6062, 0.0673], ["Se", "4e", 0.1048, 0.1881, 0.9412], ["Se", "4e", 0.2912, 0.6985, 0.9646], ["Se", "4e", 0.3783, 0.0065, 0.7669]], "relaxed_in": "r²SCAN+rVV10", "starting_structure": "a measured one from the Crystallography Open Database"}, "ground_state": {"method": "r²SCAN+rVV10", "program": "our DFT code", "energy_above_hull_meV_per_atom": 12, "magnetic_order": "none"}, "notes_on_the_results": {"notes": ["VASP then ran HSE06 on three of the defect's structures and on the perfect cell, with the atoms held. Those are the states that were stable in r²SCAN or might become so, and the hybrid hasn't tested any other charge. The valence-band top is the perfect cell's highest level, moved by r²SCAN's step from its k-point to the true top, and the gap of 1.7 eV is HSE06's by our DFT code. These values leave out spin–orbit coupling, which narrows the ground state's gap by 0.03 eV.", "As the Fermi level rises through the gap, the defect's charge goes from 0 to −2. (0/−2) lies 1.55 eV above the valence-band top and 0.16 eV below the conduction-band bottom. It takes more than one electron at once (negative U), and there the charge −1 lies 0.57 eV higher. No positive state was found to be stable in the gap.", "Counting from the valence-band top, the study from r²SCAN+rVV10's energies, in the same gap, has (0/−2) at 1.42 eV.", "At a charge of 0, it has 1 P at 1.54 Å, where Se had 1 P at 2.18 Å, and lies 0.7 Å off the site. At a charge of −2, it has 1 P at 1.56 Å, where Se had 1 P at 2.18 Å, and lies 0.9 Å off the site, and one P atom has moved 0.9 Å towards the defect's site.", "That near the conduction-band bottom, and at so high a charge, (0/−2) may not lie in the gap at all, given the error of the correction for the cell's size.", "Another form of this crystal is 2 meV per atom lower, so this one may be unstable to a distortion that this supercell can't hold."], "on_the_method": {"known_error": "This sort of defect wasn't checked systematically, but donors' levels deeper than 0.1 eV were 0.3 eV from measured ones on average, and anion vacancies' 0.5 eV."}}, "run_times": {"this_property": ["Our DFT code, r²SCAN single point (20 atoms, 24 k-points): 20 s on 4 vCPUs (AMD EPYC).", "Our DFT code, r²SCAN single point (20 atoms, 72 k-points): 13 s on 16 vCPUs (AMD EPYC).", "Our DFT code, r²SCAN single point with band energies, 3 runs (20 atoms, 24 k-points): from 14 s (bands at 44 k-points) to 22 s (bands at 71 k-points) on 16 vCPUs (AMD EPYC), summing to 52 s.", "Our DFT code, HSE06 single point with band energies (20 atoms, 36 k-points, bands at 6 k-points): 5.8 min on 32 vCPUs (AMD EPYC).", "Our DFT code, r²SCAN single point with band energies (20 atoms, 36 k-points, bands at 4 k-points): 24 s on 4 vCPUs (AMD EPYC).", "Our DFT code, r²SCAN DFPT Γ-point phonons, permittivity and Born charges with their ground state (20 atoms, 36 k-points, further k-points of its own for the field's response): 3.4 min on 16 vCPUs (AMD EPYC).", "Our DFT code, r²SCAN DFPT Γ-point phonons with their ground state (20 atoms, 120 k-points): 3.2 min on 16 vCPUs (AMD EPYC).", "pydefect, finite-size charge corrections, 19 runs: 2 to 3 s each on 4 vCPUs (AMD EPYC), summing to 42 s.", "Its runs, timed or not, include those on the perfect crystal, and the semilocal search for the defect's structures."]}}